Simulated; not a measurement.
{"formula": "CaBi6V4O20", "space_group": "P-1", "property": "point defect", "of": {"defect": "N on O's site", "site": ["O", "2i", 0.0611, 0.8052, 0.4214]}, "method": {"name": "HSE06 supercell at one k-point, with the atoms held where r²SCAN left them after a search in PBEsol, and corrected for its size", "program": "VASP 6.6.1, with our DFT code for the band gap and the permittivities, and pydefect 0.10.1 for the correction"}, "notes": ["Only the nearest neighbours are listed, so longer bonds may be left out.", "In such a compound of Bi and V, HSE06's gap may be too wide as well as too narrow, and the levels' depths err with it.", "The remaining notes are on the crystal's structure and ground state.", "With spin–orbit coupling a gap in r²SCAN is usually too narrow, so it needn't be nearer the real one than the gap without."], "caution": "Some of these results are doubtful; see the notes after them.", "values": {"host_band_gap_eV": 3.98, "stable_charges": null, "transition_levels": [{"charges": "+3/+2", "above_valence_band_eV": 0.72, "below_conduction_band_eV": 3.26}, {"charges": "+2/-1", "above_valence_band_eV": null, "below_conduction_band_eV": null}]}, "structure": {"cell": {"a": 7.069, "b": 7.882, "c": 9.441, "alpha": 106.35, "beta": 94.35, "gamma": 112.91}, "sites": [["Ca", "1a", 0, 0, 0], ["Bi", "2i", 0.1975, 0.7113, 0.6714], ["Bi", "2i", 0.3491, 0.1334, 0.5214], ["Bi", "2i", 0.4205, 0.7896, 0.0699], ["V", "2i", 0.0553, 0.2704, 0.7635], ["V", "2i", 0.3363, 0.3845, 0.2543], ["O", "2i", 0.0611, 0.8052, 0.4214], ["O", "2i", 0.0961, 0.2243, 0.2652], ["O", "2i", 0.1181, 0.8355, 0.1341], ["O", "2i", 0.1653, 0.5232, 0.8351], ["O", "2i", 0.2462, 0.1882, 0.7595], ["O", "2i", 0.3366, 0.9094, 0.8939], ["O", "2i", 0.3449, 0.2925, 0.0697], ["O", "2i", 0.3565, 0.6188, 0.3082], ["O", "2i", 0.4488, 0.9651, 0.6286], ["O", "2i", 0.4675, 0.6226, 0.6332]], "relaxed_in": "r²SCAN", "starting_structure": "a calculated one from the Materials Cloud three-dimensional crystals database, as copied in the data set Massive Atomic Diversity"}, "ground_state": {"method": "r²SCAN", "program": "our DFT code", "energy_above_hull_meV_per_atom": 0, "magnetic_order": "none"}, "notes_on_the_results": {"notes": ["Charges from +3 to −1 were calculated, in a supercell of 93 atoms whose images lie 10.5 Å apart. There, at one mean-value k-point, away from Γ, VASP relaxed 18 defect structures with PBEsol, and then, with r²SCAN, the best at each charge that the defect held. A relaxation stops, often at its first step in the second functional, once it is predicted to gain under 4 meV more in the first or 8 meV in the second, and that gain is counted. One that runs out of steps may have up to 50 meV left. The size correction (after Kumagai and Oba) uses a static permittivity of 23 to 79 by axis. Of three sites it is on the one that is lowest at a charge of −1, by 0.10 and 0.23 eV in PBEsol. Its other charges were started only there, and on another site its levels may differ. Of the ten sites that O has, only three were calculated.", "VASP then ran HSE06 on six of the defect's structures and on the perfect cell, with the atoms held. Those are the states that were stable in r²SCAN or might become so, and the hybrid hasn't tested any other charge. The valence-band top is the perfect cell's highest level, moved by r²SCAN's step from its k-point to the true top, and the gap of 4.0 eV is HSE06's by our DFT code. These values leave out spin–orbit coupling, which narrows the ground state's gap by 0.16 eV.", "The study in r²SCAN has these doubts. The closed shell at a charge of +1 came out unstable beside a stable open one, from whose structure it wasn't started. So a lower form or spin of it may have been missed, and its energy and levels aren't settled. The hybrid ran only on its structures, so a level beside a charge of +1 isn't settled here either.", "As the Fermi level rises through the gap, the defect's charge seems to go from +3 to +2, then −1. (+3/+2) lies 0.72 eV above the valence-band top and 3.26 eV below the conduction-band bottom. (+2/−1) isn't settled, and came out 1.75 eV above the valence-band top and 2.23 eV below the conduction-band bottom. It takes more than one electron at once (negative U), and there the charge +1 lies 0.50 eV higher and 0 lies 0.55 eV higher.", "Counting from the valence-band top, the study from r²SCAN's energies, in the same gap, has (+3/+2) at 0.73 eV; (+2/−1) at 1.61 eV. Not all of that study's levels are settled.", "At a charge of −1, it has 1 V at 1.72 Å, where O had 1 V at 1.70 Å. At a charge of +2, with one unpaired electron and 77% of the atoms' spin on one N and one O, it has 1 O at 1.34 Å and 1 V at 1.90 Å, where O had 1 V at 1.70 Å, and lies 1.1 Å off the site, and one V atom has moved 0.9 Å away from the defect's site. At a charge of +3, it has 1 O at 1.25 Å, where O had 1 V at 1.70 Å (of which 1 V is now 1.94 Å away), and lies 1.1 Å off the site, and one V atom has moved 1.0 Å away from the defect's site.", "At a charge of +3, HSE06 leaves a force of 1.5 eV/Å, net of any in the perfect cell, on an atom, so that state might gain up to some tenths of an eV by relaxing.", "The remaining notes are on the crystal's structure and ground state.", "The ground state's band edges weren't searched for again with spin–orbit coupling, so its gap with that may be too wide.", "Without spin–orbit coupling, a wide gap in r²SCAN of an oxide of Bi is typically within about 10% of the measured edge of absorption."], "on_the_method": {"known_error": "Only two deep acceptors' levels were checked, which were 0.06 and 0.13 eV deeper than measured."}}, "run_times": {"this_property": ["Our DFT code, r²SCAN single point (31 atoms, 24 k-points): 11 s on 16 vCPUs (AMD EPYC).", "Our DFT code, HSE06 single point with band energies (31 atoms, 18 k-points, bands at 4 k-points): 3.7 min on 16 vCPUs (AMD EPYC).", "Our DFT code, r²SCAN single point with band energies (31 atoms, 48 k-points, bands at 4 k-points): 14 s on 16 vCPUs (AMD EPYC).", "Our DFT code, r²SCAN DFPT Γ-point phonons, permittivity and Born charges with their ground state (31 atoms, 24 k-points, further k-points of its own for the field's response): 2.0 min on 16 vCPUs (AMD EPYC).", "Our DFT code, r²SCAN DFPT Γ-point phonons with their ground state (31 atoms, 100 k-points): 6.3 min on 16 vCPUs (AMD EPYC).", "pydefect, finite-size charge corrections, 29 runs: 2 to 5 s each on 4 vCPUs (AMD EPYC), summing to 76 s.", "Its runs, timed or not, include those on the perfect crystal, and the semilocal search for the defect's structures."]}}